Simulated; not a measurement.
{"formula": "SrCo5As3", "space_group": "Cmcm", "property": "orbital make-up of the electronic states", "method": {"name": "r²SCAN, with Löwdin's projections of the states", "program": "our DFT code", "known_error": "In our tests on 61 crystals, our DFT code and VASP agreed within 0.05 eV on a centre and 1 point on a share nine times in ten, but another choice of orbitals often changes a share by 10 to 60% of itself, and typically moves a centre by 0.1 eV, or by 0.3 for an early metal's d and 0.7 for a metal's p."}, "notes": ["Our DFT code projects the states on free atoms' orbitals, made orthogonal by Löwdin's method, and our own script averages over energy, so counts and shares are approximate.", "A shell's centre is the mean energy of the middle 80% of its filled states, over all its element's atoms, and its marks are the means around their 10% and 90% points. Its count includes its share of the bonds, so a formally empty shell has one too.", "Energies are from the Fermi level, and states are counted down to −12 eV, or −17 for As 4s and As 4p. A shell may have gaps between its marks, so its centre is a mean and needn't be a level. Weight in a distant band can pull a mark far out, and the centre too.", "Densities of states are of both spins, and are converged to about 5%, except beside narrow peaks and in dips. Those at the Fermi level are averaged over about 0.1 eV, so beside a steep edge they take in its tail.", "The rest of the states lies in shells that aren't named, such as most elements' outer s, or in no orbital, as between the atoms. Most metals' empty p shells aren't projected on, so their neighbours' counts and shares take in part of that weight.", "The empty d shell of Sr is projected on for the shares, and not for the counts.", "The d shell of Sr is wide enough to take in part of the neighbours' states, so its weight at the Fermi level can be too high.", "The remaining notes are on the crystal's structure and ground state.", "r²SCAN puts the magnetic metals Cr, Fe and Co too low in energy beside many of their compounds, so one that has been made can seem unstable, most of all where that element is among its competing phases.", "r²SCAN can give a metal moments that are too large, or that the real one lacks, and can choose the wrong order."], "caution": "The crystal's structure or ground state is in some doubt; see the notes after the results.", "structure": {"cell": {"a": 3.828, "b": 12.138, "c": 11.668}, "sites": [["Sr", "4c", 0, 0.1693, 0.25], ["Co", "4a", 0, 0, 0], ["Co", "8f", 0, 0.1884, 0.561], ["Co", "8f", 0, 0.4519, 0.1477], ["As", "4c", 0, 0.8848, 0.25], ["As", "8f", 0, 0.3762, 0.5428]], "relaxed_in": "r²SCAN", "starting_structure": "a calculated one from the Alexandria database"}, "values": {"filled_shells": {"Co 3d": {"electrons_per_atom": 7.9, "centre_eV": -2.31, "lower_mark_eV": -4.5, "upper_mark_eV": -0.8}, "As 4s": {"electrons_per_atom": 1.6, "centre_eV": -12.36, "lower_mark_eV": -13.4, "upper_mark_eV": -8.3}, "As 4p": {"electrons_per_atom": 4.0, "centre_eV": -4.66, "lower_mark_eV": -6.7, "upper_mark_eV": -1.7}}, "states_at_the_fermi_level_per_eV_per_atom": 0.43, "mean_states_per_eV_per_atom_in_ranges_from_the_fermi_level": {"−1.5 to 0 eV": 1.01, "−0.3 to 0 eV": 0.5, "0 to 0.3 eV": 0.53, "0 to 1.5 eV": 0.69}, "shares_at_the_fermi_level_percent": {"Co 3d": 76, "As 4p": 13, "Sr 4d": 5, "As 4s": 1, "the rest": 5}, "states_at_the_fermi_level_per_eV_per_atom_of_its_element": {"Sr 4d": 0.19, "Co 3d": 0.59, "As 4s": 0.017, "As 4p": 0.17}}, "ground_state": {"method": "r²SCAN", "program": "our DFT code", "energy_above_hull_meV_per_atom": 62, "magnetic_order": "antiferromagnetic"}, "notes_on_the_results": {"notes": ["Within 1.5 eV of the Fermi level the density of states, per eV and atom and averaged over about 0.1 eV, is highest (1.50) at −0.85 eV. It stays above half of that from −2.98 to −0.63 eV, which reaches beyond those 1.5 eV. Within 1.5 eV of the Fermi level it is lowest (0.43) at the Fermi level.", "The remaining notes are on the crystal's structure and ground state.", "In its magnetic order, a distortion strains the crystal by up to 1.3% and shifts atoms by up to 0.05 Å, which is averaged out in the structure that is given."]}, "run_times": {"this_property": ["Our DFT code, r²SCAN single point with density of states, 2 runs (36 atoms, 90 k-points, 594-point k-mesh for the density of states, spin-polarised): 9.1 to 19 min each on 16 vCPUs.", "Of these, the runs added for the analysis of the shells (methods run: r²SCAN) used 2.4 vCPU-hours.", "Of these, the runs added for the analysis of the Fermi level (methods run: r²SCAN) used 5.1 vCPU-hours.", "A calculation may also rest on runs that weren't added for it."]}}